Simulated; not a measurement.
{"formula": "K2ReF6", "space_group": "P-3m1", "property": "infrared spectrum", "method": {"name": "r²SCAN, from the harmonic vibrations at Γ and the Born charges, with those charges from Berry phases, and with the electronic permittivity in HSE06", "program": "our DFT code", "known_error": "In our tests of r²SCAN on 200 measured infrared and Raman lines of 41 crystals, half of the frequencies were within 1.6% and nine in ten within 7%, soft ones worst, but no intensity was compared with a measurement; none of those tests was on a magnet."}, "notes": ["In our tests HSE06's electronic permittivity was 5% below the measured one in MnO, and 7 to 25% below PBEsol+U's in four oxides.", "By symmetry, the optical modes are 3A1g + 4Eg, seen in Raman spectra alone; 3A2u + 4Eu, seen in infrared spectra alone; and A1u + A2g, seen in neither.", "Only a few kinds of bond are examined in naming a mode's motion, so it may also stretch others.", "The magnetic order has less symmetry than the atoms, and the modes are averaged over its domains, so any splitting that it causes is left out.", "The lines are at their harmonic, transverse frequencies. Stability away from Γ wasn't calculated. Intensities are areas, averaged over directions and for a mole of the formula as it's written. A relative one has the largest as 100, and is null where symmetry forbids the line. Brackets give the direction of the field that is absorbed. Only the main shares of the kinetic energy are given.", "The values leave out spin–orbit coupling.", "The remaining notes are on the crystal's structure and ground state.", "With spin–orbit coupling a gap in r²SCAN is usually too narrow, so it needn't be nearer the real one than the gap without.", "The magnetic orders were compared without spin–orbit coupling, which is strong on Re, and can change which is lowest.", "r²SCAN can choose the wrong magnetic order, or give one to a crystal that really has none."], "caution": "Some of these results are doubtful; see the notes after them.", "structure": {"cell": {"a": 5.851, "c": 4.523}, "sites": [["K", "2d", "1/3", "2/3", 0.2909], ["Re", "1a", 0, 0, 0], ["F", "6i", 0.164, 0.836, 0.7699]], "relaxed_in": "r²SCAN", "starting_structure": "a measured one from the Crystallography Open Database"}, "values": {"infrared_active_lines": 7, "strongest_line_cm-1": 530, "its_intensity_km_per_mol": 868, "total_intensity_km_per_mol": 1725, "highest_polar_longitudinal_frequency_cm-1": 602, "lines": [{"frequency_cm-1": 12, "symmetry": "A2g", "relative_intensity": null, "raman_active": false, "kinetic_energy": "F 100%", "motion": "turns ReF₆ groups"}, {"frequency_cm-1": 92, "symmetry": "Eg", "relative_intensity": null, "raman_active": true, "kinetic_energy": "F 100%", "motion": "turns ReF₆ groups"}, {"frequency_cm-1": 106, "symmetry": "A2u (∥ c)", "relative_intensity": 9, "raman_active": false, "kinetic_energy": "K 79%, Re 16%"}, {"frequency_cm-1": 111, "symmetry": "Eu (⊥ c)", "relative_intensity": 27, "raman_active": false, "kinetic_energy": "K 79%"}, {"frequency_cm-1": 111, "symmetry": "A1g", "relative_intensity": null, "raman_active": true, "kinetic_energy": "K 100%"}, {"frequency_cm-1": 121, "symmetry": "Eg", "relative_intensity": null, "raman_active": true, "kinetic_energy": "K 99%"}, {"frequency_cm-1": 204, "symmetry": "A2u (∥ c)", "relative_intensity": 9, "raman_active": false, "kinetic_energy": "F 79%, Re 21%", "motion": "bends ReF₆ groups"}, {"frequency_cm-1": 205, "symmetry": "Eu (⊥ c)", "relative_intensity": 0, "raman_active": false, "kinetic_energy": "F 97%", "motion": "bends ReF₆ groups"}, {"frequency_cm-1": 206, "symmetry": "Eg", "relative_intensity": null, "raman_active": true, "kinetic_energy": "F 99%", "motion": "bends ReF₆ groups"}, {"frequency_cm-1": 221, "symmetry": "A1u", "relative_intensity": null, "raman_active": false, "kinetic_energy": "F 100%", "motion": "bends ReF₆ groups"}, {"frequency_cm-1": 231, "symmetry": "A1g", "relative_intensity": null, "raman_active": true, "kinetic_energy": "F 100%", "motion": "bends ReF₆ groups"}, {"frequency_cm-1": 248, "symmetry": "Eu (⊥ c)", "relative_intensity": 10, "raman_active": false, "kinetic_energy": "F 82%, Re 18%", "motion": "bends ReF₆ groups"}, {"frequency_cm-1": 528, "symmetry": "A2u (∥ c)", "relative_intensity": 43, "raman_active": false, "kinetic_energy": "F 86%", "motion": "stretches Re–F antisymmetrically"}, {"frequency_cm-1": 530, "symmetry": "Eu (⊥ c)", "relative_intensity": 100, "raman_active": false, "kinetic_energy": "F 81%, Re 19%", "motion": "stretches Re–F antisymmetrically"}, {"frequency_cm-1": 535, "symmetry": "Eg", "relative_intensity": null, "raman_active": true, "kinetic_energy": "F 100%", "motion": "stretches Re–F antisymmetrically"}, {"frequency_cm-1": 617, "symmetry": "A1g", "relative_intensity": null, "raman_active": true, "kinetic_energy": "F 100%", "motion": "stretches Re–F symmetrically"}]}, "measured": ["The measured highest Raman-active phonon that isn't an LO mode is 624 cm⁻¹, at room temperature, by Raman spectroscopy, on a single crystal (Louis-Jean et al., Acta Crystallographica Section E: Crystallographic Communications, 2018).", "A measured frequency includes anharmonicity, which a harmonic one leaves out, and a mode that the measurement doesn't see can lie higher."], "ground_state": {"method": "r²SCAN", "program": "our DFT code", "energy_above_hull_meV_per_atom": 0, "magnetic_order": "antiferromagnetic"}, "notes_on_the_results": {"notes": ["The Born charges, as means over directions and each element's atoms, are 1.25 for K, 3.66 for Re and −1.03 for F. A line's dipole needn't follow from the mean Born charges, since their principal values run from −1.84 to −0.62 for F.", "The lowest vibration at Γ, at 12 cm⁻¹, is too near zero to tell whether the crystal would distort.", "The remaining notes are on the crystal's structure and ground state.", "Only estimates put some other structures of this formula higher, so one may still be lower. They rest partly on stored DFT results in our DFT code's r²SCAN+rVV10 and VASP's r²SCAN, shifted by a fit to the scale of our DFT code's r²SCAN, and partly on a structure that a learned potential relaxed, and DFT didn't.", "Without a U, the gap in r²SCAN of a compound with moments on an open d shell can be several times too narrow."]}, "run_times": {"this_property": ["Our DFT code, r²SCAN finite-difference Γ-point phonons with their ground state (18 atoms, 60 k-points, spin-polarised): 2.2 min on 16 vCPUs (AMD EPYC).", "Our DFT code, r²SCAN single point with Berry-phase polarisation, 17 runs (18 atoms, 5×5×5 k-mesh, spin-polarised): 12 to 33 s each on 16 vCPUs, summing to 6.5 min.", "Our DFT code, HSE06 single point (18 atoms, 18 k-points, spin-polarised): 16 s on 16 vCPUs (AMD EPYC).", "Our DFT code, HSE06 DFPT permittivity and Born charges with their ground state (18 atoms, 18 k-points, further k-points of its own for the field's response, spin-polarised): 1.9 min on 32 vCPUs (AMD EPYC).", "Together these used 3.4 vCPU-hours."]}}